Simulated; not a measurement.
{"formula": "NaTiSe2", "space_group": "R-3m", "property": "magnetic ground state among collinear orders", "method": {"name": "r²SCAN", "program": "dft", "known_error": "On metals with no moment on V to Ni or in an f shell in our tests, it told rightly whether a magnet has a net moment or is an antiferromagnet in 4 of 7, gave moments to 7 of 18 that have no magnetic order, and made weak magnets' moments several times too large. Its competing phases and elements may have used one too. Put on one zero, their energies agreed within 0.13 meV per atom in nine of ten, but about one magnetic run in fifty ended in another state."}, "notes": ["The moments are spins alone, and a site's is that within a sphere whose radius is about 0.4 of its atom's shortest bond.", "Without a U, r²SCAN can turn an insulating sulfide or selenide with moments into a metal, as r²SCAN did GaV₄S₈ in our tests, though most such metals had no gap in HSE06 either.", "r²SCAN can give a metal moments that are too large, or that the real one lacks, and can choose the wrong order."], "caution": "Some of these results are doubtful; see the notes after them.", "values": {"magnetic_order": "antiferromagnetic", "kind_of_order_is_decided_in_this_method": false, "net_moment_μB_per_formula_unit": 0.0, "site_moments_μB": {"Ti": [0.85, -0.85], "Se": [0.03, -0.03]}, "list_of_orders": [{"order": "the ground state's order (spins opposed in none of the Ti–Ti pairs at 3.77 Å and all at 7.24 Å)", "energy_meV_per_magnetic_atom": -0.7}, {"order": "spins opposed in none of the Ti–Ti pairs at 3.77 Å and half at 7.24 Å", "energy_meV_per_magnetic_atom": -0.1}, {"order": "parallel spins", "energy_meV_per_magnetic_atom": 0}, {"order": "spins opposed in 1/3 of the Ti–Ti pairs at 3.77 Å and 5/6 at 7.24 Å", "energy_meV_per_magnetic_atom": 37}]}, "structure": {"cell": {"a": 3.766, "c": 20.724}, "sites": [["Na", "3a", 0, 0, 0], ["Ti", "3b", 0, 0, 0.5], ["Se", "6c", 0, 0, 0.2381]], "relaxed_in": "r²SCAN", "starting_structure": "a calculated one from the Materials Cloud three-dimensional crystals database, as copied in the data set Massive Atomic Diversity"}, "ground_state": {"method": "r²SCAN", "program": "dft", "energy_above_hull_meV_per_atom": 0}, "notes_on_the_results": {"notes": ["By their coarse meshes of k-points, the list's energies can be several meV off.", "The magnetic order is undecided, since the lowest states are too close to rank with confidence. One of them has a net moment of 1.0 μB per formula unit, and the values are for another. Spins are parallel out to 6.52 Å, and opposed in all of the Ti–Ti pairs at 7.24 Å and in none at 7.53 Å. The spins form alternating (001) layers, 6.9 Å apart.", "This is the lowest state found from eight collinear starts. The list's distances and energies, per Ti, are from rougher runs with fewer k-points, on the structure relaxed from parallel spins. With the full k-points, and relaxed only where that promised a gain, this state lies 0.6 meV per Ti below parallel spins. Relaxing this order promised next to no gain, so its structure is the one to which the parallel start relaxed. The list leaves out further states, from +53 up.", "The Ti ions lie on a symmetry axis and, by a rough count from the net moment, may have their d level partly filled, and no run started from a Jahn–Teller distortion that alternates from ion to ion. So r²SCAN could have missed a gap that needs such a distortion, or an order of the orbitals or charges."]}}